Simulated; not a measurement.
{"material": "amorphous Sn₇₉In₂₁ oxide", "family": "amorphous oxide semiconductors", "design": {"base": "Sn", "second": "In", "second_percent": 21, "third": null, "third_percent": 0, "fourth": null, "fourth_percent": 0}, "nominal_atomic_percent": {"In": 7.25, "O": 65.46, "Sn": 27.29}, "method": "One cell of this glass, which learned potentials quenched from the melt and DFT then relaxed. One cell's values scatter about the glass's. Springs kept the hot anions from pairing. So fast a quench leaves more disorder than a real glass has, and the composition may really crystallise or unmix. VASP then calculated the cells in r²SCAN+rVV10 at one k-point, without spin. A cell counts as relaxed if no force is over 0.15 eV/Å. A learned potential proposes how the ions follow a strain or a field, and directions in which it slides are pinned. That can leave one cell's modulus a fifth too high. The moduli are Voigt's averages, an upper bound. Neighbours are counted within 1.32 times the cation's usual distance to its three nearest anions, and their means are over the cations. The mean bond length averages each kind of bond's median. The formation energy is from the elements' crystals and molecules, whose runs had their own cutoff and k-meshes, with no correction. The electrons' responses are plain r²SCAN's. The spectrum is of independent electrons on a finer mesh, with the empty bands raised by HSE06's shift. Tauc's line is fitted where α is 30,000 to 200,000 per cm, and no gap is given where it ends well below the cells' lowest transitions. The index is at 633 nm, from ε∞ in a finite field, with that spectrum's dispersion.", "check_against_measurements": {"summary": "Against measurements on dense films and bulk glasses of oxides and oxynitrides, this method's mean error, and its root-mean-square error in a change, were: density 1% low and 5% (45 cases); Young's modulus 18% low and 21% (29 cases); index 1% high and 3% (34 cases); dielectric constant κ 3% low and 37% (76 cases); Tauc gap 13% low and 23% (31 cases, and 1 with no value). Over amorphous materials of all sorts, they were 1% high and 2% for 50 bond lengths, and 1% high and 13% for 53 coordination numbers. No formation energy or thermal conductivity was compared.", "properties": {"density": {"bar": "met", "least_change_taken_as_resolved": "12%"}, "Young's modulus": {"bar": "missed, with an error in a change of 21% (23% among films), against a bar of 11% and 64% for predicting no change", "least_change_taken_as_resolved": "26%"}, "refractive index": {"bar": "missed, with an error in a change of 4.1% among films, against a bar of 3.5% and 19% for predicting no change", "least_change_taken_as_resolved": "7%"}, "dielectric constant κ": {"bar": "missed, with an error in a change of 37% (45% among films), against a bar of 15% and 90% for predicting no change", "least_change_taken_as_resolved": "57%"}, "mean bond length": {"bar": "missed, with an error in a change of 2.7% among films, against a bar of 2% and 22% for predicting no change", "least_change_taken_as_resolved": "4%"}, "mean coordination number": {"bar": "missed, with an error in a change of 13% (15% among films), against a bar of 10% and 69% for predicting no change", "least_change_taken_as_resolved": "17%"}}}, "atoms_in_the_cell": {"In": 8, "O": 66, "Sn": 27}, "density_g_per_cm3": 6.685, "youngs_modulus_gpa": 117.196, "mean_coordination": 6.114, "mean_bond_length_angstrom": 2.103, "formation_energy_ev_per_atom": -1.751, "bulk_modulus_gpa": 112.18, "shear_modulus_gpa": 44.195, "failures": [], "structure_from_the_learned_potential": {"cubic_cell_side_angstrom": 10.918, "positions_angstrom": {"In": [[4.974, 0.326, 0.253], [1.046, 4.574, 1.592], [9.875, 3.606, 7.72], [9.713, 6.961, 2.141], [5.958, 5.671, 8.153], [4.649, 0.222, 5.979], [9.143, 1.867, 0.401], [1.93, 2.426, 6.075]], "O": [[8.559, 6.317, 4.113], [9.134, 0.227, 9.923], [6.063, 9.856, 1.427], [8.425, 0.814, 2.201], [7.464, 6.196, 9.467], [1.406, 2.29, 3.971], [8.26, 10.063, 7.237], [2.505, 8.823, 2.108], [8.321, 3.185, 3.353], [1.273, 6.421, 7.787], [9.807, 0.656, 4.531], [10.844, 10.705, 1.456], [4.305, 2.264, 10.246], [3.886, 4.022, 3.227], [0.1, 7.886, 0.516], [6.017, 5.147, 4.249], [3.593, 6.806, 4.094], [1.376, 1.485, 9.844], [10.671, 8.487, 3.419], [2.581, 7.506, 9.942], [2.789, 4.359, 5.716], [4.074, 4.985, 9.166], [4.788, 9.285, 7.107], [2.348, 9.132, 7.899], [7.997, 9.292, 3.972], [9.893, 5.629, 8.786], [7.901, 4.441, 6.858], [5.992, 7.985, 4.869], [1.886, 8.044, 5.4], [7.999, 6.445, 1.007], [10.562, 2.882, 1.809], [8.701, 8.965, 1.389], [2.412, 3.105, 1.156], [10.383, 5.486, 0.519], [6.804, 1.308, 10.456], [6.635, 3.771, 9.129], [0.826, 9.973, 10.059], [5.743, 7.52, 2.185], [4.218, 6.7, 7.188], [10.522, 8.163, 8.852], [5.457, 2.093, 1.923], [1.918, 3.565, 8.09], [3.305, 10.287, 10.219], [4.055, 9.679, 4.455], [6.551, 2.75, 5.152], [3.236, 0.486, 1.719], [5.208, 4.978, 0.802], [5.911, 0.986, 7.536], [5.79, 9.908, 9.605], [2.976, 6.131, 1.72], [1.82, 4.996, 10.448], [8.456, 1.819, 7.603], [9.7, 7.71, 6.433], [7.192, 7.158, 7.052], [7.758, 3.558, 0.804], [5.109, 4.04, 6.97], [9.585, 3.275, 9.79], [9.93, 3.774, 5.284], [0.54, 5.965, 3.042], [0.267, 10.262, 7.089], [5.19, 7.469, 10.186], [8.126, 8.68, 9.788], [0.073, 1.949, 6.967], [2.89, 0.891, 7.105], [6.145, 0.227, 4.237], [3.888, 1.896, 4.761]], "Sn": [[3.183, 2.168, 2.766], [10.306, 2.53, 3.731], [4.776, 5.832, 2.713], [9.622, 0.477, 6.581], [1.848, 10.169, 0.865], [6.86, 8.074, 0.47], [9.53, 10.115, 2.926], [3.714, 6.114, 10.795], [6.941, 1.724, 3.25], [5.95, 3.179, 0.041], [4.091, 8.822, 8.998], [9.905, 9.429, 10.662], [4.68, 3.801, 5.046], [6.695, 2.794, 7.342], [7.325, 0.029, 8.848], [2.497, 3.064, 9.988], [2.859, 5.233, 7.517], [1.68, 0.058, 8.497], [1.726, 7.554, 3.373], [7.971, 7.825, 5.305], [5.795, 9.325, 3.35], [8.736, 7.325, 8.3], [8.651, 4.943, 10.549], [0.701, 8.251, 7.006], [8.008, 4.523, 4.82], [0.622, 6.614, 9.879], [4.059, 8.034, 5.66]]}}, "structure_relaxed_by_dft": {"cubic_cell_side_angstrom": 10.876, "positions_angstrom": {"In": [[4.938, 0.318, 0.232], [1.043, 4.551, 1.612], [9.91, 3.594, 7.708], [9.659, 6.937, 2.153], [5.911, 5.671, 8.16], [4.647, 0.229, 5.966], [9.151, 1.84, 0.396], [1.932, 2.409, 6.04]], "O": [[8.525, 6.321, 4.102], [9.111, 0.227, 9.841], [6.036, 9.833, 1.411], [8.392, 0.825, 2.186], [7.454, 6.165, 9.436], [1.414, 2.255, 3.944], [8.208, 10.009, 7.17], [2.512, 8.77, 2.084], [8.303, 3.193, 3.371], [1.261, 6.403, 7.748], [9.757, 0.66, 4.511], [10.811, 10.702, 1.443], [4.283, 2.24, 10.187], [3.89, 4.004, 3.214], [0.098, 7.857, 0.519], [6.016, 5.135, 4.249], [3.579, 6.759, 4.097], [1.349, 1.488, 9.804], [10.647, 8.477, 3.395], [2.564, 7.479, 9.908], [2.78, 4.352, 5.677], [4.014, 4.928, 9.14], [4.8, 9.256, 7.076], [2.35, 9.09, 7.838], [7.966, 9.253, 3.922], [9.875, 5.602, 8.758], [7.886, 4.453, 6.859], [5.956, 7.953, 4.834], [1.871, 8.024, 5.365], [7.95, 6.436, 1.011], [10.535, 2.87, 1.811], [8.663, 8.963, 1.356], [2.423, 3.097, 1.146], [10.331, 5.462, 0.55], [6.773, 1.285, 10.41], [6.609, 3.768, 9.116], [0.823, 9.926, 10.008], [5.671, 7.505, 2.144], [4.181, 6.7, 7.194], [10.472, 8.135, 8.812], [5.426, 2.083, 1.934], [1.829, 3.572, 8.049], [3.286, 10.236, 10.149], [4.014, 9.663, 4.424], [6.535, 2.731, 5.157], [3.221, 0.473, 1.702], [5.174, 4.941, 0.806], [5.895, 0.989, 7.537], [5.77, 9.816, 9.584], [2.939, 6.097, 1.729], [1.788, 4.977, 10.413], [8.445, 1.827, 7.553], [9.66, 7.665, 6.39], [7.14, 7.135, 7.026], [7.732, 3.524, 0.825], [5.078, 4.024, 6.967], [9.566, 3.251, 9.76], [9.941, 3.801, 5.279], [0.522, 5.929, 3.075], [0.266, 10.216, 7.056], [5.173, 7.384, 10.102], [8.085, 8.65, 9.717], [0.092, 1.916, 6.927], [2.906, 0.908, 7.105], [6.137, 0.224, 4.236], [3.886, 1.889, 4.749]], "Sn": [[3.194, 2.152, 2.749], [10.279, 2.533, 3.734], [4.764, 5.806, 2.713], [9.582, 0.47, 6.554], [1.837, 10.116, 0.855], [6.819, 8.058, 0.444], [9.497, 10.09, 2.895], [3.683, 6.077, 10.768], [6.923, 1.729, 3.248], [5.927, 3.152, 0.053], [4.068, 8.755, 8.938], [9.862, 9.387, 10.592], [4.677, 3.789, 5.036], [6.688, 2.797, 7.335], [7.288, 10.873, 8.814], [2.483, 3.06, 9.935], [2.827, 5.212, 7.475], [1.687, 0.056, 8.465], [1.721, 7.513, 3.356], [7.923, 7.832, 5.295], [5.752, 9.3, 3.326], [8.701, 7.276, 8.253], [8.616, 4.909, 10.53], [0.691, 8.217, 6.965], [8.004, 4.535, 4.833], [0.614, 6.591, 9.842], [4.032, 8.019, 5.639]]}}, "run_times": ["melt and quench on the learned potential PET-MAD-S 1.6 (with VASP's single points, to correct its pressure), 5 runs (96 to 101 atoms): 2,582 to 5,654 s each on 16 vCPUs (AMD EPYC, Intel Xeon).", "r²SCAN+rVV10 relaxation in VASP, 6 runs (96 to 104 atoms): 440 to 1,676 s each on 16 vCPUs (AMD EPYC).", "r²SCAN response to a field in VASP, 4 runs (96 to 101 atoms): 2,076 to 3,728 s each on 16 vCPUs (AMD EPYC).", "r²SCAN+rVV10 force constants in VASP, 4 runs (96 to 101 atoms): 723 to 1,370 s each on 16 vCPUs (AMD EPYC).", "r²SCAN+rVV10 elastic constants in VASP, 5 runs (96 to 101 atoms): 997 to 1,941 s each on 16 vCPUs (AMD EPYC).", "HSE06 levels in VASP, 4 runs (96 to 101 atoms): 214 to 506 s each on 16 vCPUs (AMD EPYC, Intel Xeon).", "r²SCAN optical spectrum in VASP, 4 runs (96 to 101 atoms): 1,127 to 2,059 s each on 16 vCPUs (AMD EPYC, Intel Xeon).", "melt and quench on the learned potential PET-MAD-S 1.6 (104 atoms): 4,883 s on 16 vCPUs (Intel Xeon).", "r²SCAN+rVV10 elastic constants in VASP, with no result: 1,453 s on 16 vCPUs (Intel Xeon)."]}